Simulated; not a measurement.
{"material": "amorphous Sn₅₂Ga₄₀Al₈ oxide", "family": "amorphous oxide semiconductors", "design": {"base": "Sn", "second": "Ga", "second_percent": 40, "third": "Al", "third_percent": 8, "fourth": null, "fourth_percent": 0}, "nominal_atomic_percent": {"Al": 2.9, "Ga": 14.49, "O": 63.77, "Sn": 18.84}, "method": "One cell of this glass, which learned potentials quenched from the melt and DFT then relaxed. One cell's values scatter about the glass's. Springs kept the hot anions from pairing. So fast a quench leaves more disorder than a real glass has, and the composition may really crystallise or unmix. VASP then calculated the cells in r²SCAN+rVV10 at one k-point, without spin. A cell counts as relaxed if no force is over 0.15 eV/Å. A learned potential proposes how the ions follow a strain or a field, and directions in which it slides are pinned. That can leave one cell's modulus a fifth too high. The moduli are Voigt's averages, an upper bound. Neighbours are counted within 1.32 times the cation's usual distance to its three nearest anions, and their means are over the cations. The mean bond length averages each kind of bond's median. The formation energy is from the elements' crystals and molecules, whose runs had their own cutoff and k-meshes, with no correction. The electrons' responses are plain r²SCAN's. The spectrum is of independent electrons on a finer mesh, with the empty bands raised by HSE06's shift. Tauc's line is fitted where α is 30,000 to 200,000 per cm, and no gap is given where it ends well below the cells' lowest transitions. The index is at 633 nm, from ε∞ in a finite field, with that spectrum's dispersion.", "check_against_measurements": {"summary": "Against measurements on dense films and bulk glasses of oxides and oxynitrides, this method's mean error, and its root-mean-square error in a change, were: density 1% low and 5% (45 cases); Young's modulus 18% low and 21% (29 cases); index 1% high and 3% (34 cases); dielectric constant κ 3% low and 37% (76 cases); Tauc gap 13% low and 23% (31 cases, and 1 with no value). Over amorphous materials of all sorts, they were 1% high and 2% for 50 bond lengths, and 1% high and 13% for 53 coordination numbers. No formation energy or thermal conductivity was compared.", "properties": {"density": {"bar": "met", "least_change_taken_as_resolved": "12%"}, "Young's modulus": {"bar": "missed, with an error in a change of 21% (23% among films), against a bar of 11% and 64% for predicting no change", "least_change_taken_as_resolved": "26%"}, "refractive index": {"bar": "missed, with an error in a change of 4.1% among films, against a bar of 3.5% and 19% for predicting no change", "least_change_taken_as_resolved": "7%"}, "dielectric constant κ": {"bar": "missed, with an error in a change of 37% (45% among films), against a bar of 15% and 90% for predicting no change", "least_change_taken_as_resolved": "57%"}, "mean bond length": {"bar": "missed, with an error in a change of 2.7% among films, against a bar of 2% and 22% for predicting no change", "least_change_taken_as_resolved": "4%"}, "mean coordination number": {"bar": "missed, with an error in a change of 13% (15% among films), against a bar of 10% and 69% for predicting no change", "least_change_taken_as_resolved": "17%"}}}, "atoms_in_the_cell": {"Al": 3, "Ga": 15, "O": 65, "Sn": 19}, "density_g_per_cm3": 6.003, "youngs_modulus_gpa": 133.407, "mean_coordination": 5.378, "mean_bond_length_angstrom": 1.995, "formation_energy_ev_per_atom": -1.947, "bulk_modulus_gpa": 123.71, "shear_modulus_gpa": 50.523, "failures": [], "structure_from_the_learned_potential": {"cubic_cell_side_angstrom": 10.727, "positions_angstrom": {"Al": [[1.266, 3.807, 10.23], [0.543, 7.164, 5.024], [8.725, 5.656, 9.28]], "Ga": [[9.206, 3.774, 1.118], [10.094, 8.456, 2.804], [1.825, 9.488, 0.881], [7.063, 5.641, 6.565], [0.797, 5.53, 2.278], [4.256, 7.646, 0.635], [6.062, 8.894, 4.073], [5.214, 5.707, 2.931], [1.109, 0.848, 9.092], [7.976, 0.3, 3.718], [7.749, 3.287, 5.251], [2.299, 2.381, 2.576], [0.426, 0.104, 3.953], [4.786, 10.541, 1.821], [6.932, 1.735, 0.386]], "O": [[2.852, 2.511, 4.546], [4.758, 5.923, 1.045], [9.692, 4.975, 2.411], [2.466, 6.722, 8.101], [10.603, 9.096, 4.541], [4.735, 4.129, 3.86], [9.481, 10.092, 6.993], [8.186, 8.72, 9.019], [9.4, 10.345, 2.484], [10.382, 7.099, 6.601], [4.027, 1.333, 2.657], [1.028, 7.114, 3.22], [9.492, 1.011, 4.546], [0.33, 4.901, 8.837], [8.633, 5.197, 7.602], [4.471, 9.205, 4.87], [8.368, 2.115, 1.519], [1.892, 9.745, 2.832], [8.895, 10.6, 10.564], [7.387, 7.537, 6.663], [0.889, 2.894, 6.786], [1.008, 5.376, 0.48], [3.454, 10.393, 0.329], [1.149, 0.623, 5.591], [5.332, 4.045, 9.006], [4.362, 8.673, 2.186], [5.595, 3.059, 0.638], [10.145, 1.262, 8.452], [8.537, 7.754, 1.827], [7.376, 1.814, 9.336], [4.19, 8.927, 8.069], [6.357, 10.175, 8.202], [2.476, 7.777, 0.262], [6.428, 3.784, 6.518], [1.815, 4.213, 3.021], [6.325, 7.122, 3.534], [8.242, 4.38, 10.429], [4.592, 1.5, 8.881], [7.583, 5.109, 4.807], [9.407, 7.12, 4.252], [6.278, 10.456, 3.002], [0.718, 1.431, 2.636], [0.117, 8.609, 1.057], [9.8, 6.837, 9.992], [2.044, 8.09, 5.601], [0.917, 0.213, 0.064], [7.052, 6.368, 9.551], [3.376, 4.083, 6.568], [5.398, 6.361, 7.36], [2.032, 2.449, 9.171], [6.947, 2.032, 4.156], [4.661, 1.59, 6.22], [7.692, 9.464, 4.772], [10.597, 2.874, 0.31], [3.619, 6.389, 3.824], [1.092, 5.44, 5.393], [2.315, 0.151, 7.832], [9.472, 3.385, 5.799], [7.826, 1.432, 6.866], [5.918, 0.237, 0.388], [6.895, 4.987, 2.046], [5.457, 8.413, 10.213], [0.942, 8.676, 8.908], [2.518, 2.951, 0.847], [2.972, 4.683, 9.722]], "Sn": [[6.156, 2.226, 7.726], [2.851, 4.661, 4.68], [2.313, 8.754, 7.474], [10.114, 0.983, 1.111], [3.888, 2.88, 10.177], [4.942, 2.134, 4.25], [10.065, 1.461, 6.403], [1.118, 6.789, 9.709], [4.76, 10.279, 9.5], [6.311, 8.013, 8.358], [9.084, 8.553, 0.05], [3.875, 5.287, 8.047], [3.036, 8.372, 3.81], [8.107, 6.155, 3.13], [6.288, 4.932, 0.066], [10.562, 4.776, 6.861], [8.33, 0.089, 8.533], [2.57, 1.823, 6.514], [9.019, 8.491, 5.932]]}}, "structure_relaxed_by_dft": {"cubic_cell_side_angstrom": 10.695, "positions_angstrom": {"Al": [[1.251, 3.794, 10.195], [0.555, 7.136, 4.961], [8.739, 5.644, 9.234]], "Ga": [[9.178, 3.793, 1.115], [9.767, 8.614, 2.821], [1.78, 9.452, 0.934], [7.032, 5.651, 6.548], [0.836, 5.533, 2.281], [4.247, 7.605, 0.653], [5.998, 8.858, 4.096], [5.231, 5.601, 2.95], [1.118, 0.837, 9.088], [7.929, 0.401, 3.761], [7.734, 3.337, 5.239], [2.266, 2.364, 2.54], [0.601, 0.085, 3.998], [4.698, 10.505, 1.817], [6.898, 1.726, 0.373]], "O": [[2.851, 2.422, 4.558], [4.748, 5.876, 1.056], [9.683, 5.001, 2.404], [2.453, 6.705, 8.055], [10.566, 9.098, 4.474], [4.758, 3.989, 3.835], [9.479, 10.06, 6.961], [8.16, 8.699, 8.945], [9.091, 10.38, 2.399], [10.335, 7.069, 6.523], [3.937, 1.373, 2.543], [1.225, 7.058, 3.254], [9.555, 0.969, 4.521], [0.293, 4.89, 8.811], [8.622, 5.212, 7.551], [4.42, 9.049, 4.949], [8.323, 2.144, 1.508], [1.982, 9.742, 2.864], [8.875, 10.577, 10.488], [7.335, 7.562, 6.597], [0.908, 2.887, 6.741], [0.984, 5.356, 0.478], [3.419, 10.336, 0.315], [1.218, 0.557, 5.671], [5.308, 4.064, 8.994], [4.389, 8.628, 2.215], [5.572, 3.053, 0.639], [10.133, 1.27, 8.412], [8.343, 7.763, 1.753], [7.357, 1.828, 9.285], [4.199, 8.884, 8.048], [6.34, 10.185, 8.18], [2.44, 7.738, 0.321], [6.434, 3.782, 6.536], [1.805, 4.162, 3.026], [6.307, 7.094, 3.504], [8.229, 4.374, 10.369], [4.591, 1.506, 8.872], [7.566, 5.147, 4.786], [9.422, 7.129, 4.141], [6.01, 10.641, 3.248], [0.7, 1.371, 2.621], [0.03, 8.637, 1.176], [9.789, 6.844, 9.965], [1.992, 8.103, 5.59], [0.89, 0.204, 0.091], [7.055, 6.369, 9.506], [3.392, 4.016, 6.58], [5.373, 6.358, 7.326], [2.04, 2.456, 9.105], [6.996, 2.093, 4.119], [4.704, 1.531, 6.186], [7.705, 9.404, 4.638], [10.557, 2.859, 0.307], [3.703, 6.284, 3.912], [1.133, 5.414, 5.391], [2.383, 0.139, 7.877], [9.472, 3.386, 5.75], [7.823, 1.4, 6.801], [5.919, 0.192, 0.436], [6.909, 4.929, 2.023], [5.439, 8.376, 10.184], [0.951, 8.657, 8.898], [2.466, 2.957, 0.807], [2.94, 4.707, 9.691]], "Sn": [[6.146, 2.171, 7.665], [2.877, 4.559, 4.673], [2.316, 8.744, 7.444], [10.038, 0.991, 1.112], [3.875, 2.902, 10.149], [4.969, 1.955, 4.165], [10.065, 1.466, 6.367], [1.137, 6.759, 9.678], [4.738, 10.251, 9.477], [6.281, 8.002, 8.321], [9.029, 8.536, 0.025], [3.867, 5.277, 8.019], [3.021, 8.238, 3.806], [8.078, 6.151, 3.084], [6.279, 4.925, 0.043], [10.548, 4.758, 6.823], [8.326, 0.104, 8.487], [2.611, 1.822, 6.547], [8.998, 8.477, 5.907]]}}, "run_times": ["melt and quench on the learned potential PET-MAD-S 1.6 (with VASP's single points, to correct its pressure), 6 runs (97 to 102 atoms): 2,787 to 5,538 s each on 16 vCPUs (AMD EPYC, Intel Xeon).", "r²SCAN+rVV10 relaxation in VASP, 6 runs (97 to 102 atoms): 638 to 2,354 s each on 16 vCPUs (AMD EPYC, Intel Xeon).", "r²SCAN response to a field in VASP, 4 runs (97 to 102 atoms): 1,794 to 4,688 s each on 16 vCPUs (AMD EPYC, Intel Xeon).", "r²SCAN+rVV10 force constants in VASP, 4 runs (97 to 102 atoms): 1,449 to 2,268 s each on 16 vCPUs (AMD EPYC).", "r²SCAN+rVV10 elastic constants in VASP, 6 runs (97 to 102 atoms): 1,502 to 4,438 s each on 16 vCPUs (AMD EPYC, Intel Xeon).", "HSE06 levels in VASP, 4 runs (97 to 102 atoms): 330 to 395 s each on 16 vCPUs (AMD EPYC, Intel Xeon).", "r²SCAN optical spectrum in VASP, 4 runs (97 to 102 atoms): 1,731 to 2,793 s each on 16 vCPUs (AMD EPYC, Intel Xeon)."]}